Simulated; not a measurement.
{"formula": "TiPdGe", "space_group": "Pnma", "property": "surface energy and work function", "of": {"face": "(0 0 1)", "termination": "Pd, with Ge at 0.47 Å beneath it as cut"}, "method": {"name": "r²SCAN on a slab", "program": "dft", "known_error": "In our r²SCAN tests, work functions were 0.2 eV too low on average and up to 0.7 (37 faces of 16 crystals), and five elements' mean surface energies within 21% of measurement; compounds' are untested."}, "notes": ["The surface stress is rough: in our test on one face of a metal, it went from 0.8 to 1.9 N/m with the mesh and the thickness.", "The slab is bare and stoichiometric. A learned potential (PET-OMat) chose its cut and starting positions, from which r²SCAN relaxed it. A reconstruction may have been missed, and no other thickness was tried."], "caution": "The crystal's structure or ground state is in some doubt; see the notes after the results.", "values": {"surface_energy_J_per_m2": 1.95, "work_function_eV": 4.33, "tensile_surface_stress_averaged_over_directions_N_per_m": 2.6, "outer_atoms_move_out_from_slab_middle_A": {"Pd": -0.12}}, "structure": {"cell": {"a": 6.395, "b": 3.844, "c": 7.551}, "sites": [["Ti", "4c", 0.0346, 0.25, 0.1832], ["Pd", "4c", 0.1431, 0.25, 0.5616], ["Ge", "4c", 0.2429, 0.25, 0.876]], "relaxed_in": "r²SCAN", "starting_structure": "a calculated one from the Materials Project", "slab": {"atoms": 24, "thickness_A": 15.1, "surface_cell": {"a": 3.84, "b": 6.39, "gamma": 90.0}}}, "ground_state": {"method": "r²SCAN", "program": "dft", "energy_above_hull_meV_per_atom": 0, "magnetic_order": "none"}, "notes_on_the_results": {"notes": ["The cut breaks 16.3 Pd–Ge (2.49 Å), 16.3 Ti–Pd (2.94 to 3.11 Å), 8.1 Pd–Pd (2.81 Å), 8.1 Ti–Ge (2.68 Å) and 8.1 Ti–Ti (3.40 Å) bonds per nm², for the two new faces together.", "The remaining notes are on the crystal's structure and ground state.", "The ground state's bands, in r²SCAN, touch or overlap only slightly, and that functional can close a real gap."]}, "run_times": {"this_property": ["The learned potential PET-OMat, first guess at the structure, which DFT may not use (12 atoms): 14 s on 4 vCPUs (Intel Xeon).", "The learned potential PET-OMat, screening and relaxations of candidate slabs, 3 runs (at most 112 atoms): from 31 s (1 face) to 3.0 min (13 faces) on 16 vCPUs, summing to 4.3 min.", "r²SCAN relaxation in a fixed cell, 3 runs (cell with vacuum): from 31 s (24 atoms, 60 k-points, 5 steps) to 87 s (60 atoms, 20 k-points, 6 steps) on 16 vCPUs (AMD EPYC), summing to 2.5 min.", "r²SCAN single point, 6 runs: from 19 s (12 atoms, 1,215 k-points) to 2.2 min (60 atoms, 48 k-points, cell with vacuum) on 16 vCPUs (AMD EPYC), summing to 4.4 min.", "Together these used 3.0 vCPU-hours.", "These runs were for 3 cuts of its faces together."]}}